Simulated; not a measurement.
{"formula": "CuZrF6", "space_group": "P-1", "property": "altermagnetism and spin splitting", "method": {"name": "r²SCAN", "program": "dft", "known_error": "Its classing of a given order agreed with a second analysis for all 137 antiferromagnets in our tests, so it is as sure as the calculated order and structure."}, "notes": ["The remaining notes are on the crystal's structure and ground state.", "r²SCAN can choose the wrong magnetic order, or give one to a crystal that really has none."], "caution": "The crystal's structure or ground state is in some doubt; see the notes after the results.", "values": {"is_altermagnet": false, "largest_spin_moment_within_a_sphere_μB": 0.81}, "structure": {"cell": {"a": 5.218, "b": 5.287, "c": 5.51, "alpha": 62.32, "beta": 89.77, "gamma": 62.03}, "sites": [["Cu", "1a", 0, 0, 0], ["Zr", "1f", 0.5, 0, 0.5], ["F", "2i", 0.1414, 0.1042, 0.2429], ["F", "2i", 0.2386, 0.1133, 0.7524], ["F", "2i", 0.3823, 0.4767, 0.2623]], "relaxed_in": "r²SCAN", "starting_structure": "a calculated one from the Materials Project"}, "ground_state": {"method": "r²SCAN", "program": "dft", "energy_above_hull_meV_per_atom": 44, "magnetic_order": "antiferromagnetic"}, "notes_on_the_results": {"notes": ["In the calculated order, spins are parallel out to 5.41 Å, and opposed in all of the Cu–Cu pairs at 5.51 Å and in all at 5.59 Å. The real crystal's pattern can be another.", "It isn't an altermagnet, since a translation takes one spin's atoms to the other's, which makes the two spins' bands the same at every k-point. None of the orders that were searched is one.", "The remaining notes are on the crystal's structure and ground state.", "The crystal's relaxation began in space group R-3 with 8 atoms in the primitive cell, and didn't keep that symmetry.", "Without a U, the gap in r²SCAN of a compound with moments on an open d shell can be several times too narrow."]}}